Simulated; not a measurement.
{"formula": "Tl3Sm2ErSe6", "space_group": "C2/m", "property": "effective masses", "method": {"name": "r²SCAN+rVV10 without spin–orbit coupling or phonons, as the bare bands' conductivity masses, averaged over each edge's carriers at 300 K", "program": "Our DFT code and BoltzTraP2 26.3.1", "known_error": "We have no test with 4f electrons in the core, and in our tests against HSE06 with spin–orbit coupling, r²SCAN's mean masses were 8% off for the electrons of 12 semiconductors and 13% off for the holes of nine, which were mostly too light."}, "notes": ["A carrier's mass is the harmonic mean over directions.", "The distance to the next band is the least at one k-point, among the states within 0.1 eV of the edge.", "Spin–orbit coupling on its heavy atoms can change the masses markedly.", "Real 4f levels, which are left out, can lie within the gap, and then take the place of a band edge.", "Coordinates of k are in the reciprocal axes of the conventional cell.", "The remaining notes are on the crystal's structure and ground state.", "Sm and Er are calculated as trivalent, with their 4f electrons held in the core, so those moments and levels are left out. Their PAW files are pslibrary's, regenerated with an added f projector that was set by agreement with VASP.", "Sm's empty 4f level may really lie below the conduction band, and narrow the gap.", "The gap in r²SCAN+rVV10 is typically 20 to 30% too narrow, by our tests.", "The ground state's values with spin–orbit coupling are our DFT code's without it, plus the changes that VASP finds in r²SCAN, since our DFT code can't add it with our PAW files that hold 4f electrons in the core."], "structure": {"cell": {"a": 7.235, "b": 12.526, "c": 8.053, "beta": 107.42}, "sites": [["Tl", "2a", 0, 0, 0], ["Tl", "4g", 0, 0.3314, 0], ["Sm", "4h", 0, 0.1665, 0.5], ["Er", "2d", 0, 0.5, 0.5], ["Se", "4i", 0.2442, 0, 0.7098], ["Se", "8j", 0.2319, 0.3372, 0.7075]], "relaxed_in": "r²SCAN+rVV10", "starting_structure": "a calculated one from the Alexandria database"}, "values": {"electron_mass_mₑ": 0.78, "electron_masses_by_direction_mₑ": {"along a": 0.51, "along b": 0.59, "normal to the ab plane": 5.2}, "electron_density_of_states_mass_mₑ": 3.3, "effective_density_of_conduction_states_at_300_K_per_cm3": 1.5e+20, "conduction_bottom_at": "zone-boundary point k = (0.5, 0.5, −0.5)", "distance_to_the_next_conduction_band_eV": 0.16, "hole_mass_mₑ": 0.28, "hole_masses_by_direction_mₑ": {"normal to the ab plane": 0.17, "along a": 0.42, "along b": 0.42}, "hole_density_of_states_mass_mₑ": 0.3, "effective_density_of_valence_states_at_300_K_per_cm3": 4.1e+18, "valence_top_at": "zone-boundary point k = (0, 0, 0.5)", "distance_to_the_next_valence_band_eV": 1.02}, "ground_state": {"method": "r²SCAN+rVV10", "program": "our DFT code", "energy_above_hull_meV_per_atom": 2, "magnetic_order_without_4f_moments": "none"}, "run_times": {"this_property": ["Our DFT code, r²SCAN+rVV10 single point with band energies, 6 runs (12 atoms, 24 k-points): from 14 s (bands at 55 k-points) to 47 s (bands at 280 k-points) on 16 vCPUs (Intel Xeon), summing to 3.0 min.", "BoltzTraP2, band interpolation and Boltzmann transport (12 atoms, 4 bands, 695 irreducible k-points): 32 s on 4 vCPUs (AMD EPYC).", "Together these used 51 vCPU-minutes."]}}